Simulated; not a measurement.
{"film": "amorphous In–W–Zn oxide (In:W:Zn = 3:1:2)", "defect": "a proton", "series": "Protons in whole cells of amorphous oxides, from film to film", "method": "Plane-wave PAW DFT in our DFT code, at the one k-point (¼, ¼, ¼) and at the film's own fixed lattice. r²SCAN found the structures, with the middle of a smooth cutoff at 330 eV in the searches and then at 540 eV. HSE06, DD-PBE0 and HISS are single points at those structures, at 510 eV. DD-PBE0 has 1/ε∞ = 0.254 of exact exchange, by the film's calculated ε∞, and HISS is a double range-separated hybrid. An even number of electrons was relaxed without spin, and then tested for a lower magnetic state in r²SCAN, but in the hybrids' single points only where W has about a fifth or more of r²SCAN's highest filled level. \"HSE06, relaxed\" has each structure converged again in HSE06. The search alone was at the k-point (½, ½, ½). A site is named by the metals about its O in the perfect film. The proton was relaxed from three starts on every O, and from more on the lower ones, with no anneal of the film. The hydride was relaxed in holes throughout the cell, and again about the lowest. No search was made for single electrons on one or two W ions, which r²SCAN may not hold. A minimum or a hop wasn't kept if its atoms that move over 0.5 Å are 20 or more, and form a chain across the cell, and so join their own images. A glass can relax for good when it's disturbed. So at low or limiting minima the defect was undone and the film relaxed, and any gain of over 0.05 eV was added back there, and at each minimum that is nearer to that film than to the first. That test can miss a gain, so a low site may still owe some of its depth to one. It can also find a gain that a form hadn't taken, which puts that form too high. At −1, H was also searched throughout the cell as a hydroxyl beside two electrons that metals trap, mostly by drawing two metals together as the O between them made way, or by making room for a lone pair on any Sn, Sb or Ge. That search was at (¼, ¼, ¼), and passed over any form whose undoing left the glass itself lower. Each such form has its own correction for images. It had no hops, so how fast it arises is unknown. The table's energies are r²SCAN single points at 540 eV on the search's structures. An O's lowest minimum may also be one that the search for hops came upon, and the low sites were searched hardest. The cell's lowest were relaxed again at 540 eV. A formation energy has the Fermi level at the same method's conduction edge, with the atoms at rest, counts O from ½O₂ and H from ½H₂, and has Kumagai and Oba's correction for a charge's images, as the mean over the cell's converged structures at that charge. The level is the Fermi level at which the lowest forms that were found at the two charges tie, wherever they lie in the cell. It's counted from that edge, so one in the gap is negative. Lengths, charges and harmonic wavenumbers are r²SCAN's. A metal counts as bonded to O and to H within 2.65 and 2.45 Å for In, 2.55 and 2.25 Å for W and 2.5 and 2.25 Å for Zn. A bond to O is broken or made if it passes that by 0.15 Å on both sides.", "film's_making": "The film is modelled by 6 cubic and periodic cells of 155 atoms, with no surface and no hydrogen of their own. They're fully oxidised (In at +3, W at +6, Zn at +2), so no cation dopes them, and they have no carriers. A learned potential cooled each from a melt, at 30 K/ps from 1,900 to 700 K, at no pressure. Its cations began mixed at random, and cells so small can't show whether they would separate. r²SCAN relaxed the cells to zero pressure, though a cube keeps a shear stress, mostly of 1 to 2 GPa, and aged them: it put a vacancy (neutral, and +2) or a proton at each O, or a hydride beside each metal atom, relaxed, undid that and relaxed again, and kept forms that were over 0.04 eV lower with no O–O or metal–metal bond. A wider search can still find lower ones. A sputtered or ALD film isn't made so, and its structure may differ.", "known_errors": "The following tests are of the same methods in amorphous In–Ga–Zn oxides, and not in this film. In six cells of different compositions, r²SCAN's search for the proton went on with more starts at every O and about 70% more hops, which lowered the lowest site in one, by 0.06 eV. An anneal by a learned potential, of 32 ps at up to 900 K, then led to a deeper site in two, by 0.12 and 0.18 eV (9 and 15% of the long-range barrier), or in all six, by up to 0.5, if changes that span the cell count. None of those cells was of lowered density. Some of a site's depth in a hybrid may be a gain of the film's that r²SCAN lacks. The remaining tests were of defects at single sites in such films. Forms in five compositions were relaxed again in cells eight times as large, in r²SCAN at the lower cutoff and with no new search. Some bare vacancies then gave their electrons to the band, and fell by 0.4 to 1.5 eV (30% of r²SCAN's gap or more), so the small cell can hold forms that a film wouldn't. They were all three neutral ones whose filled level lay within 0.3 eV of the conduction edge, three of 13 from there to 0.7, and seven of nine at +1 within 0.6, but none of 13 deeper forms. With electrons kept at the defect, 39 levels moved by 0.05 eV (root mean square; 4% of that gap), and 81 formation energies by 0.06, but 20 others, in which more than five atoms move over 0.5 Å, by 0.18 (15%). At the same structures, 16 r²SCAN levels differed in VASP by 0.04 eV, and 40 formation energies by 0.07 (root mean squares; 3 and 5% of the gap). From each method's conduction edge, 29 levels lay on average 0.57 eV higher in r²SCAN than in the RPA with G₀W₀'s edge, and 0.40 higher in HSE06 (19 and 14% of G₀W₀'s gap). DD-PBE0's and HISS's differed from the RPA's by 2 and 5% of it (root mean squares), though their gaps are 17% wider. Those tests were made before the hydroxyl was searched at −1. With about twice the starts its energy stayed within 0.05 eV at 17 of 24 sites, fell at six, by up to 0.3 eV (about 25% of r²SCAN's gap), and rose at one, by 0.4. A site then also starts from the whole cell's other minima, which lowered about one in eight, by a median of 0.3 eV and up to 1.2. Others may be missed by as much. In cells eight times as large, 20 forms with two electrons trapped beside one H were relaxed again too. Five of the nine whose filled level lay over r²SCAN's conduction edge or within 0.3 eV of it gave them to the band, but none of 11 deeper ones. With their electrons kept, their levels moved by 0.05 eV (root mean square; 3% of r²SCAN's gap). With the hydroxyl, 13 r²SCAN levels differed in VASP by 0.02 eV (2% of the gap), and 11 lay on average 0.57 eV over the RPA's, HSE06's 0.36 over, DD-PBE0's 0.04 under and HISS's 0.06 over (19, 12, 1 and 2% of G₀W₀'s gap). The correction for images puts its whole charge at the H, which by a model of two point charges lowers its level by about 0.02 eV.", "lab_check": "Nothing that this method gives for defects in this film has been checked against measurements. Against six measured amorphous oxides with Sn or Mg, HSE06's gaps were on average 31% too narrow, and HISS's and DD-PBE0's 12 and 15% off (root mean squares). What follows is of the same method in oxides of In, Ga and Zn alone. We found no measured thermodynamic level or formation energy of this defect in an amorphous film, so those and their trends with composition are unchecked. r²SCAN and HSE06 make H a shallow donor in crystalline ZnO, In₂O₃ and β-Ga₂O₃, as H or muonium is observed to be, while DD-PBE0 and HISS put its (+1/−1) level 0.3 eV under β-Ga₂O₃'s conduction edge. In dense amorphous InGaZnO₄ each method makes the lowest H⁺ stabler than the lowest H⁻ up to the conduction edge, in all eight cells, and in HSE06 no neutral atom was stable at any of 58 sites, as measured carriers and muons imply. A hydroxyl beside two trapped electrons, which was searched after that check, is stabler than the cell's lowest H⁺ at the edge in one of them in DD-PBE0 and HISS, and in none in r²SCAN or HSE06. With no bar set, H⁻'s filled level there (at the 50 or so sites where it stood out from the valence band) was on average 27% shallower in HSE06 than a measured state that grows with H but may be OH's, and 3 to 6% deeper in HISS and DD-PBE0. Five of hydrogen's harmonic wavenumbers in crystalline ZnO and In₂O₃ were 5.3% from measured ones in r²SCAN (root mean square, with the stretches' anharmonicity taken out), which just misses our bar of 5%. HSE06's gap of amorphous InGaZnO₄ is 21% under measured ones, and DD-PBE0's and HISS's are 8 to 9% over.", "cell": {"name": "cell 3", "atoms": "In30 W10 Zn20 O95", "side_Å": 12.61, "film's_density_g/cm³": 6.67, "defects_per_cm³": "5e+20"}, "table_in_r²SCAN": {"columns": "the O and its metals; and at its lowest minimum, H's distances to that O and to the next in Å, the furthest move of an atom of the film in Å, and the energy. Energies are in eV, over the table's lowest.", "rows": ["60 In3Zn 0.993 1.81 1.3 0.33", "61 InW 0.984 1.86 0.6 1.02", "63 InWZn 0.971 2.06 1.1 0.38", "64 InWZn 0.976 2.21 0.8 1.34", "65 InWZn 0.973 2.62 0.6 1.36", "66 In2W 0.981 1.86 0.8 0.77", "67 In3W 0.974 2.13 0.6 0.96", "68 In2Zn 1.000 1.67 1.1 0.44", "69 InW2 1.004 1.74 0.4 1.78", "70 In2W 0.993 1.65 0.5 1.73", "71 In2WZn 0.981 1.94 0.6 0.90", "72 In2Zn 1.007 1.62 1.1 0.50", "73 InW 0.978 1.74 0.3 1.14", "74 In2WZn 0.990 1.91 0.6 1.59", "75 In2W 0.986 1.90 0.4 1.20", "76 In2Zn2 0.976 1.92 0.6 0.99", "77 In4 0.986 1.68 0.4 0.77", "78 In2Zn2 0.978 1.88 0.8 0.39", "79 InWZn 0.982 1.83 0.3 0.77", "80 InWZn2 1.003 1.72 0.8 0.81", "81 InWZn 1.022 1.52 0.6 1.01", "82 In2Zn 0.973 2.08 0.3 0.54", "83 In3Zn 0.972 2.34 1.1 0.93", "84 In2Zn2 0.995 1.72 0.4 0.98", "85 InZn2 0.980 1.92 1.2 0.06", "86 In2Zn 1.003 1.63 0.9 1.27", "87 WZn 1.016 1.58 1.0 0.57", "88 WZn 0.987 1.71 0.2 1.26", "90 In2Zn2 0.977 1.83 0.9 0.47", "91 In2Zn 0.987 1.73 0.4 0.54", "92 In2Zn 0.998 1.63 0.9 1.10", "93 In2Zn 0.974 2.61 0.4 0.58", "94 InW 1.051 1.39 0.7 0.40", "95 In3W 0.990 1.72 0.5 1.21", "96 In2W 0.989 1.74 0.6 0.45", "97 In2Zn2 0.971 2.35 0.9 1.59", "98 In2W 1.024 1.44 0.3 1.26", "99 In3Zn 0.971 2.28 0.6 1.14", "100 InZn2 0.992 1.64 0.4 0.40", "101 WZn 0.992 1.68 1.1 0.11", "102 WZn 0.985 1.79 0.3 0.89", "103 WZn 0.993 1.73 0.6 1.34", "104 In3Zn 0.996 1.71 0.5 1.13", "105 In2W 1.005 1.69 0.4 0.87", "106 In3Zn 0.984 1.86 0.8 0.78", "107 InZn3 0.970 2.47 1.1 0.64", "108 In2Zn 0.966 2.37 0.3 0.37", "109 Zn4 1.015 1.53 1.4 0.00", "110 In3 0.970 2.08 0.2 0.82", "111 In2W 0.986 1.89 0.2 1.02", "112 In2WZn 1.011 1.55 0.6 1.25", "113 In3W 0.989 1.78 0.5 0.91", "114 InWZn 1.014 1.60 0.3 1.02", "115 InW2 0.984 2.12 0.5 0.99", "116 In2W 0.971 2.16 0.3 1.43", "117 In2Zn 0.993 1.66 0.9 0.66", "118 In3Zn 0.970 2.05 1.6 0.49", "119 In3Zn 1.006 1.71 0.9 0.97", "120 In3 0.982 2.11 0.4 1.18", "121 InWZn 0.979 1.91 0.2 0.76", "122 WZn 1.041 1.53 0.3 0.82", "123 In3Zn2 0.998 1.61 1.2 0.55", "124 In3 0.988 1.63 0.7 0.39", "125 InZn3 1.009 1.57 1.0 0.39", "126 In2W 0.976 2.05 0.3 1.23", "127 In2W 1.025 1.44 0.8 0.33", "128 In2WZn 0.989 1.79 0.8 1.11", "129 In2WZn 0.980 2.22 0.3 1.35", "131 InW 0.983 1.91 1.0 0.91", "132 In4 0.977 2.04 1.1 0.80", "133 InW 1.014 1.63 0.3 0.67", "134 InW 1.019 1.58 0.3 0.85", "135 In2Zn2 1.035 1.54 1.0 1.14", "136 InZn3 0.979 1.96 0.7 0.61", "137 In3 0.997 1.63 0.8 0.77", "138 WZn 0.973 2.04 0.3 0.98", "139 In3 0.985 1.93 0.2 0.86", "140 InWZn 0.989 1.74 0.2 0.80", "141 In2Zn2 0.974 2.20 1.1 0.79", "142 In3 0.984 1.77 1.2 0.33", "143 In2W 0.978 2.19 0.3 0.98", "144 In2WZn 0.974 2.20 1.1 0.64", "145 WZn2 0.979 2.16 0.7 0.85", "146 In2Zn2 0.984 1.71 1.1 0.56", "147 In2W 0.991 1.71 0.3 1.04", "148 In2W 0.969 2.53 0.2 0.77", "149 WZn2 0.977 2.00 0.2 0.61", "150 InWZn 0.975 2.17 0.2 0.76", "151 In4 0.978 1.99 1.2 1.30", "152 In3 0.987 1.77 1.4 0.56", "153 InWZn2 0.989 1.56 0.5 0.74", "154 In2W 1.018 1.68 1.1 0.46"], "mean_eV": 0.84, "standard_deviation_eV": 0.36, "mean_by_metals_eV": {"InZn3": "0.55 at 3 sites", "In2Zn": "0.67 at 9 sites", "In3": "0.70 at 7 sites", "In3Zn": "0.82 at 7 sites", "InW": "0.83 at 6 sites", "WZn": "0.85 at 7 sites", "In2Zn2": "0.87 at 8 sites", "InWZn": "0.91 at 9 sites", "In4": "0.95 at 3 sites", "In2W": "0.97 at 14 sites", "In3W": "1.03 at 3 sites", "In2WZn": "1.14 at 6 sites"}}, "O_on_which_no_minimum_was_kept": {"WZn": 1, "InW2": 1, "InWZn": 1}, "cell's_gap_eV": {"r²SCAN": 1.84, "HSE06": 2.94, "DD-PBE0": 3.7, "HISS": 3.83, "HSE06, relaxed": 3.01}, "lowest_at_charge_+1": [{"site": "O 109 (Zn4)", "its_metals_in_the_perfect_film_(and_how_many_O_each_has)": "Zn at 1.86 Å (4 O), Zn at 1.94 Å (4 O), Zn at 1.98 Å (4 O), Zn at 2.02 Å (5 O)", "hydrogen_is": "a hydroxyl", "hydrogen": [{"nearest_O_Å": 1.011, "next_O_Å": 1.54, "between_those_O_Å": 2.54, "nearest_O's_metals": "Zn at 1.92 Å (4 O), Zn at 2.08 Å (4 O), Zn at 2.12 Å (5 O)", "Bader_charge_e": 0.63}], "H's_wavenumbers_cm⁻¹": [2772, 1252, 1103], "film's_change": {"furthest_move": "Zn by 1.44 Å", "move_over_0.5_Å": "3 Zn and 2 O", "bonds_broken": "2 In–O and 2 Zn–O", "bonds_made": "1 In–O and 3 Zn–O"}, "atoms_within_3.5_Å_xyz": "H 0.00 0.00 0.00; O -0.66 -0.60 -0.48; O 0.89 0.76 1.00; Zn -0.61 -0.47 -2.39; Zn -2.49 -0.47 0.49; Zn -0.43 2.26 1.30; Zn -0.28 -2.63 -0.03; O -1.77 0.92 1.85; In -0.06 -0.22 2.72; O 0.08 -2.22 1.87; In 2.76 0.98 0.18; O 0.14 3.34 -0.21; O -2.01 -2.56 -1.04; O 0.90 -1.57 -2.96", "formation_energy_eV": {"r²SCAN": -0.97, "HSE06": -0.81, "DD-PBE0": -0.47, "HISS": -0.48, "HSE06, relaxed": -0.77}}, {"site": "O 85 (InZn2)", "its_metals_in_the_perfect_film_(and_how_many_O_each_has)": "Zn at 1.87 Å (4 O), Zn at 1.89 Å (4 O), In at 2.07 Å (6 O)", "hydrogen_is": "a hydroxyl", "hydrogen": [{"nearest_O_Å": 0.981, "next_O_Å": 1.92, "between_those_O_Å": 2.9, "nearest_O's_metals": "Zn at 2.03 Å (4 O), Zn at 2.07 Å (5 O), In at 2.18 Å (6 O)", "Bader_charge_e": 0.6}], "H's_wavenumbers_cm⁻¹": [3439, 1038, 907], "film's_change": {"furthest_move": "O by 1.18 Å", "move_over_0.5_Å": "12 O, 2 Zn and 1 In", "bonds_broken": "4 In–O and 3 Zn–O", "bonds_made": "4 In–O and 3 Zn–O"}, "atoms_within_3.5_Å_xyz": "H 0.00 0.00 0.00; O -0.25 0.61 -0.72; O 0.35 -1.25 1.42; Zn 1.33 0.46 -1.98; Zn -2.09 -0.16 -1.25; O -1.44 -1.94 -0.72; O 2.54 0.42 -0.31; In -1.12 2.32 0.33; O -1.00 1.34 2.29; W -1.02 -2.53 0.89; In 2.59 -1.27 1.01; O -2.94 0.96 0.16; O 1.01 -1.32 -2.65; In 0.56 0.06 3.27; O -2.35 -1.58 1.86; O 0.63 3.29 -0.61; In 2.42 2.49 0.14", "formation_energy_eV": {"r²SCAN": -0.9, "HSE06": -0.63, "DD-PBE0": -0.29, "HISS": -0.17, "HSE06, relaxed": -0.65}}, {"site": "O 85 (InZn2)", "its_metals_in_the_perfect_film_(and_how_many_O_each_has)": "Zn at 1.87 Å (4 O), Zn at 1.89 Å (4 O), In at 2.07 Å (6 O)", "hydrogen_is": "a hydroxyl", "hydrogen": [{"nearest_O_Å": 0.974, "next_O_Å": 2.27, "between_those_O_Å": 3.04, "nearest_O's_metals": "Zn at 2.03 Å (4 O), Zn at 2.14 Å (5 O), In at 2.24 Å (6 O)", "Bader_charge_e": 0.6}], "H's_wavenumbers_cm⁻¹": [3621, 918, 693], "film's_change": {"furthest_move": "Zn by 1.36 Å", "move_over_0.5_Å": "2 Zn, 8 O and 1 In", "bonds_broken": "4 In–O and 2 Zn–O", "bonds_made": "3 In–O and 3 Zn–O"}, "atoms_within_3.5_Å_xyz": "H 0.00 0.00 0.00; O -0.66 0.52 -0.48; O 2.21 0.23 0.45; Zn 0.19 0.40 -2.44; Zn -2.45 -0.45 -0.55; O 0.03 -1.43 2.15; In -1.44 2.12 0.89; O -1.69 -2.15 -0.04; O 0.57 -1.51 -2.21; In 2.01 2.26 0.78; O 0.27 3.13 0.00; In 2.26 -1.44 1.70; O 2.09 -2.62 -0.18; O -1.31 1.22 2.86; O 1.62 1.87 -2.32; W -1.32 -2.67 1.62; O -3.30 0.70 0.81; O -1.87 0.30 -2.93", "formation_energy_eV": {"r²SCAN": -0.85, "HSE06": -0.56, "DD-PBE0": -0.22, "HISS": -0.11, "HSE06, relaxed": -0.6}}], "lowest_H⁻_at_charge_−1,_from_159_starts": [{"hydrogen_is": "H on metal", "hydrogen": [{"nearest_O_Å": 2.468, "its_metals": "In at 1.73 Å (5 O), In at 2.43 Å (6 O)", "Bader_charge_e": -0.39}], "H's_wavenumbers_cm⁻¹": [1801, 687, 594], "film's_change": {"furthest_move": "O by 1.07 Å", "move_over_0.5_Å": "15 O, 2 In and 2 Zn", "bonds_broken": "9 In–O and 1 Zn–O", "bonds_made": "6 In–O and 4 Zn–O"}, "atoms_within_3.5_Å_xyz": "H 0.00 0.00 0.00; In 0.23 -0.55 1.62; In 1.17 -0.46 -2.08; O -0.36 0.97 -2.24; O -0.58 -1.71 -1.85; In -0.11 2.50 -0.87; O 1.89 1.64 -0.90; O -1.34 2.19 0.87; O 1.86 1.10 1.70; O 2.69 -0.89 -0.73; O -2.27 -0.16 1.85; O -0.23 -2.58 1.40; In -2.14 -0.02 -2.29; W 3.21 1.02 0.48; O -3.26 0.91 -0.57; O 2.13 -1.63 2.21; W -2.96 1.39 1.21", "formation_energy_eV": {"r²SCAN": 0.33, "HSE06": 0.25, "DD-PBE0": -0.1, "HISS": 0.05, "HSE06, relaxed": 0.15}}, {"hydrogen_is": "H on metal", "hydrogen": [{"nearest_O_Å": 2.575, "its_metals": "In at 1.90 Å (5 O), In at 1.97 Å (4 O)", "Bader_charge_e": -0.43}], "H's_wavenumbers_cm⁻¹": [1259, 1135, 599], "film's_change": {"furthest_move": "In by 0.45 Å", "bonds_broken": "1 In–O"}, "atoms_within_3.5_Å_xyz": "H 0.00 0.00 0.00; In -1.11 1.28 -0.86; In 1.16 -0.74 -1.40; O 0.34 0.95 -2.37; O -1.84 -1.41 1.39; O 2.32 -1.33 0.55; O -0.13 -2.36 -1.42; O -2.03 1.82 1.01; O -0.29 0.66 2.86; O -2.24 -0.40 -1.92; In -2.00 -2.21 -0.52; O 2.79 1.35 0.38; O -0.06 3.17 -0.50; Zn -0.56 2.46 2.08", "formation_energy_eV": {"r²SCAN": 0.39, "HSE06": 0.21, "DD-PBE0": -0.14, "HISS": -0.15, "HSE06, relaxed": 0.19}}], "level_(+1/−1)_with_H⁻_alone_at_−1,_from_the_conduction_edge_eV": {"r²SCAN": 0.65, "HSE06": 0.51, "DD-PBE0": 0.17, "HISS": 0.16, "HSE06, relaxed": 0.46}, "methods_agree_on_its_sign": true, "lowest_hydroxyls_beside_two_trapped_electrons_at_charge_−1,_from_338_starts": [{"hydrogen_is": "a hydroxyl", "hydrogen": [{"nearest_O_Å": 1.02, "next_O_Å": 1.56, "between_those_O_Å": 2.56, "nearest_O's_metals": "Zn at 1.93 Å (4 O), Zn at 2.04 Å (4 O), Zn at 2.14 Å (5 O)", "Bader_charge_e": 0.62}], "trapped_electrons": {"of_the_highest_filled_level": "In with 3 O has 27% (and gains 0.76 e), In with 5 O has 9% (and gains 0.16 e)", "closest_of_those_metals": "In–In at 2.93 Å, against 3.29 in the perfect film"}, "H's_wavenumbers_cm⁻¹": [2626, 1265, 1126], "film's_change": {"furthest_move": "Zn by 1.52 Å", "move_over_0.5_Å": "4 Zn, 8 O and 1 In", "bonds_broken": "2 In–O and 4 Zn–O", "bonds_made": "2 In–O and 5 Zn–O"}, "atoms_within_3.5_Å_xyz": "H 0.00 0.00 0.00; O -0.65 -0.61 -0.50; O 0.86 0.79 1.03; Zn -2.41 -0.47 0.52; Zn -0.53 -0.57 -2.42; Zn -0.43 2.25 1.28; Zn -0.24 -2.67 -0.07; In 0.00 -0.23 2.67; O -1.77 0.90 1.87; In 2.63 0.78 -0.21; O 0.15 -2.24 1.82; O 0.15 3.29 -0.30; O -1.89 -2.60 -1.24", "formation_energy_eV": {"r²SCAN": -0.33, "HSE06": -0.51, "DD-PBE0": -0.83, "HISS": -0.56, "HSE06, relaxed": -0.54}, "notes": ["Here, in r²SCAN, the highest filled level lies over the conduction edge or within 0.3 eV of it, so in a larger cell the band may take its electrons.", "The film doesn't go back once this form is undone, but in r²SCAN stays 0.34 eV over where it began, which could hide a gain of its own."]}, {"hydrogen_is": "a hydroxyl", "hydrogen": [{"nearest_O_Å": 0.98, "next_O_Å": 1.77, "between_those_O_Å": 2.69, "nearest_O's_metals": "In at 2.15 Å (6 O), In at 2.20 Å (6 O), In at 2.37 Å (5 O)", "Bader_charge_e": 0.63}], "trapped_electrons": {"of_the_highest_filled_level": "In with 4 O has 21% (and gains 0.62 e), In with 5 O has 16% (and gains 0.47 e)", "closest_of_those_metals": "In–In at 2.77 Å, against 3.40 in the perfect film"}, "H's_wavenumbers_cm⁻¹": [3424, 908, 776], "film's_change": {"furthest_move": "O by 2.23 Å", "move_over_0.5_Å": "2 O, 1 Zn and 1 In", "bonds_broken": "1 In–O and 1 Zn–O", "bonds_made": "2 In–O and 2 Zn–O"}, "atoms_within_3.5_Å_xyz": "H 0.00 0.00 0.00; O -0.23 -0.21 -0.93; O -0.28 0.63 1.63; O 2.25 -1.35 -0.52; In -1.20 1.40 -1.97; Zn -0.69 2.50 1.01; O -2.15 1.90 -0.08; In -2.00 -1.76 -1.21; In 1.06 -0.92 -2.56; O 2.62 1.36 -0.65; W 0.49 0.19 3.18; In -3.20 0.08 0.49; O 1.64 -1.04 2.59; O -0.46 -2.36 -2.47; O 0.30 0.91 -3.35", "formation_energy_eV": {"r²SCAN": -0.36, "HSE06": -0.55, "DD-PBE0": -0.89, "HISS": -0.65, "HSE06, relaxed": -0.59}, "notes": ["The film doesn't go back once this form is undone, but in r²SCAN stays 0.23 eV over where it began, which could hide a gain of its own."]}, {"hydrogen_is": "a hydroxyl", "hydrogen": [{"nearest_O_Å": 0.971, "next_O_Å": 2.24, "between_those_O_Å": 2.69, "nearest_O's_metals": "In at 2.13 Å (5 O), Zn at 2.15 Å (5 O), In at 2.48 Å (5 O)", "Bader_charge_e": 0.59}], "trapped_electrons": {"of_the_highest_filled_level": "In with 5 O has 22% (and gains 0.65 e), Zn with 3 O has 22% (and gains 0.44 e)", "closest_of_those_metals": "In–Zn at 2.53 Å, against 3.12 in the perfect film"}, "H's_wavenumbers_cm⁻¹": [3667, 1007, 597], "film's_change": {"furthest_move": "O by 1.44 Å", "move_over_0.5_Å": "15 O, 1 In and 3 Zn", "bonds_broken": "4 In–O and 4 Zn–O", "bonds_made": "4 In–O and 5 Zn–O"}, "atoms_within_3.5_Å_xyz": "H 0.00 0.00 0.00; O 0.08 -0.74 -0.63; O -2.18 0.38 0.30; O 2.21 -0.30 0.85; Zn 1.26 -2.01 0.65; In 0.58 0.09 -2.53; In -2.32 -1.32 -0.89; O -0.37 1.70 2.22; O -0.27 1.95 -2.22; In -1.93 2.12 -0.93; Zn -1.62 -1.69 2.46; O 0.13 -2.57 2.25; O 2.46 2.39 0.27", "formation_energy_eV": {"r²SCAN": -0.04, "HSE06": -0.25, "DD-PBE0": -0.59, "HISS": -0.54, "HSE06, relaxed": -0.29}, "notes": ["The film doesn't go back once this form is undone, but in r²SCAN stays 0.53 eV over where it began, which could hide a gain of its own."]}], "that_level_with_the_lower_of_H⁻_and_a_hydroxyl_beside_two_trapped_electrons_eV": {"r²SCAN": 0.31, "HSE06": 0.13, "DD-PBE0": -0.21, "HISS": -0.09, "HSE06, relaxed": 0.09}, "methods_agree_on_that_one's_sign": false, "notes": ["The defect was undone at 56 minima of charge +1, and the film gained under 0.05 eV at each."], "run_times": ["rough r²SCAN relaxations of a search, in our DFT code, 166 runs (155 to 156 atoms): 81 to 3,192 s each on 4 vCPUs (AMD EPYC, Intel Xeon).", "r²SCAN single points at the search's sites, with the search for lower states, in our DFT code, 4 runs (156 atoms): 100 to 176 s each on one H100.", "r²SCAN relaxation and single point, in our DFT code, 15 runs (155 to 156 atoms): 210 to 1,104 s each on 8 vCPUs (AMD EPYC, Intel Xeon).", "single points in HSE06, DD-PBE0, HISS, with the search for lower states, in our DFT code, 23 runs (155 to 156 atoms): 42 to 84 s each on one H100.", "HSE06 relaxation and single point, in our DFT code, 12 runs (155 to 156 atoms): 22 to 42 s each on one H100.", "single points in r²SCAN, HSE06, DD-PBE0, HISS, with the search for lower states, in our DFT code (155 atoms): 117 s on one H100.", "single points in HSE06, with the search for lower states, in our DFT code (155 atoms): 39 s on one H100.", "the whole cell's rough r²SCAN force constants, by finite differences, in our DFT code, 3 runs (156 atoms): 1,853 to 2,375 s each on 16 vCPUs (AMD EPYC, Intel Xeon).", "the whole cell's rough r²SCAN force constants, by finite differences, in our DFT code, 14 runs (156 atoms): 112 to 191 s each on one H100.", "r²SCAN saddle search and single point, in our DFT code, 11 runs (156 atoms): 254 to 948 s each on 8 vCPUs (AMD EPYC, Intel Xeon).", "HSE06 saddle search and single point, in our DFT code, 11 runs (156 atoms): 33 to 43 s each on one H100.", "the molecule H₂ in each method, in our DFT code (2 atoms): 42 s on one H200.", "r²SCAN force constants by finite differences, in our DFT code, 11 runs (156 atoms): 337 to 835 s each on 8 vCPUs (AMD EPYC, Intel Xeon)."]}